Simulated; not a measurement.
{"formula": "SrBi3Fe3TiO12", "space_group": "R3", "property": "piezoelectric response", "method": {"name": "r²SCAN+U (U = 2.5 eV on Fe and 1.4 eV on Ti), from the Berry phases and stresses of strained cells, the Born charges and the vibrations at Γ, at 0 K, with those charges from Berry phases, and with the electronic permittivity in HSE06, in its magnetic order", "program": "dft", "known_error": "In our tests of r²SCAN on three crystals like wurtzite, d₃₃ was 2 to 20% from the measured one, and a soft crystal's coefficients, or those whose electrons' and atoms' parts largely cancel, can be much further off; none of those tests was on a magnet."}, "notes": ["Perturbation theory here doesn't take r²SCAN with spin, so the electronic permittivity, on which k² and g rest in part, is HSE06's. In our tests HSE06's electronic permittivity was 5% below the measured one in MnO, and 7 to 25% below PBEsol+U's in four oxides.", "The coefficients are the independent ones of one domain, in Voigt's notation, with x along a and y in the plane of a and b. e is for a held strain, and d for a free crystal. Both change sign in the inverted crystal.", "The values leave out spin–orbit coupling.", "The remaining notes are on the crystal's structure and ground state.", "In our tests on oxides, the gap in r²SCAN with a U missed measured ones by 0.5 eV on average, and was about as often too wide as too narrow.", "r²SCAN+U can choose the wrong magnetic order, or give one to a crystal that really has none."], "structure": {"cell": {"a": 5.583, "c": 27.643}, "sites": [["Sr", "3a", 0, 0, -0.0003], ["Bi", "3a", 0, 0, 0.2378], ["Bi", "3a", 0, 0, 0.4873], ["Bi", "3a", 0, 0, 0.7373], ["Fe", "3a", 0, 0, 0.1281], ["Fe", "3a", 0, 0, 0.3762], ["Fe", "3a", 0, 0, 0.8796], ["Ti", "3a", 0, 0, 0.6237], ["O", "9b", 0, 0.5632, 0.2592], ["O", "9b", 0.1088, 0.3507, 0.8448], ["O", "9b", 0.1145, 0.7676, 0.0932], ["O", "9b", 0.1272, 0.3556, 0.3441]], "relaxed_in": "r²SCAN+U (U = 2.5 eV on Fe and 1.4 eV on Ti)", "starting_structure": "a calculated one from the Materials Project"}, "values": {"largest_longitudinal_e_C_per_m2": 4.78, "largest_longitudinal_d_pC_per_N": 59.8, "largest_shear_d_pC_per_N": 116, "size_of_hydrostatic_d_pC_per_N": 26.6, "largest_longitudinal_g_mV_m_per_N": 91.4, "largest_thickness_coupling_k2_percent": 31.3, "largest_shear_thickness_coupling_k2_percent": 39.4, "largest_clamped_film_e31f_C_per_m2": 4.21, "largest_harvesting_figure_GPa": 23.4, "e_C_per_m2": {"e11": 0.19, "e14": 0.11, "e15": -3.29, "e22": 0.99, "e31": -2.37, "e33": -3.54}, "d_pC_per_N": {"d11": 2.9, "d14": 4.6, "d15": -105, "d22": 25.5, "d31": -3.9, "d33": -18.9}, "elastic_constants_GPa": {"C11": 246, "C12": 117, "C13": 51.0, "C33": 166, "C44": 42.2, "C14": -22.0, "C15": 0.8}}, "ground_state": {"method": "r²SCAN+U", "program": "dft", "energy_above_hull_meV_per_atom": 17, "magnetic_order": "antiferromagnetic"}, "notes_on_the_results": {"notes": ["The longitudinal e is largest in size along (x, y, z) = (0.00, −0.73, 0.68), at −4.78 C/m². Of that, +0.21 comes from the electrons with the atoms held, and −4.99 from the atoms' shifts.", "A plate's most nearly longitudinal thickness vibration has a coupling k² of up to 31.3%, with the plate's normal along (x, y, z) = (0.00, −0.61, 0.79). Along it, the static permittivity with the cell held is 36.3, and the stiffness against stretching is 147 GPa. A shear thickness vibration's k² is up to 39.4%, with the normal along (x, y, z) = (0.46, 0.89, 0.00). Its motion is along (x, y, z) = (0.61, −0.33, 0.73), with an e of 3.08 C/m² in size and a stiffness at zero field of 30.9 GPa. The static permittivity along that normal is 53.3.", "In a film that its substrate holds in the plane, the transverse coefficient e₃₁,f, which is the charge on its faces for a stretch in the plane, is up to 4.21 C/m² in size, with the film's normal along (x, y, z) = (−0.03, 1.00, 0.00). With that normal, e₃₁,f is −4.21 C/m² for a stretch along (x, y, z) = (1.00, 0.03, 0.04), against −0.59 for one across that. Of the −4.21, +0.23 comes from the electrons with the atoms held, and −4.44 from the atoms' shifts. The harvesting figure e₃₁,f²/ε is up to 23.4 GPa, with the normal along (x, y, z) = (0.85, 0.52, 0.04), where the film's relative permittivity is 85.6.", "In size, the largest longitudinal d is 59.8 pC/N, along (x, y, z) = (0.00, −0.85, 0.53). The largest voltage coefficient g of a plate with electrodes on its faces, which is d over the free crystal's permittivity, both along its normal, is 91.4 mV m/N, along (x, y, z) = (0.00, −0.68, 0.73). The largest shear coefficient of any cut is 116 pC/N in size, with the field along a, and the shear in a plane that contains the field. The hydrostatic coefficient, which is the polarisation that an equal pressure on all sides gives, is 26.6 pC/N in size. For a field along the polar axis, in whichever sense gives the larger result, the least of the three principal strain coefficients is 3.9 pC/N, so the crystal swells in every direction.", "For comparison, the crystal was relaxed again and calculated wholly in PBEsol, with a U of 3.5 eV on Fe. Its volume there is 1.6% smaller. Its gap on the k-mesh is then 2.02 eV. That gives a largest longitudinal e of 4.19 C/m² and d of 40.9 pC/N. That relaxation, and any run in PBEsol with phonons or Berry phases, count in this record's times, but not in its values."]}, "run_times": {"this_property": ["r²SCAN+U finite-difference Γ-point phonons with their ground state (40 atoms, 49 k-points, spin-polarised): 52 min on 16 vCPUs (AMD EPYC).", "r²SCAN+U single point with Berry-phase polarisation, 46 runs (40 atoms, spin-polarised): from 42 s (5×5×5 k-mesh) to 8.9 min (6×6×6 k-mesh) on 16 vCPUs, summing to 2.9 h.", "HSE06 single point (40 atoms, 16 k-points, spin-polarised): 75 s on 16 vCPUs (AMD EPYC).", "HSE06 DFPT permittivity and Born charges with their ground state (40 atoms, 16 k-points, further k-points of its own for the field's response, spin-polarised): 27 min on 32 vCPUs (Intel Xeon).", "PBEsol+U single point (40 atoms, 16 k-points, spin-polarised): 34 s on 4 vCPUs (Intel Xeon).", "PBEsol+U single point (40 atoms, 98 k-points, spin-polarised): 25 s on 16 vCPUs (AMD EPYC).", "PBEsol+U relaxation (40 atoms, 16 k-points, spin-polarised, 7 steps): 17 s on 16 vCPUs (Intel Xeon).", "PBEsol+U single point with band energies, 2 runs (40 atoms, 98 k-points, spin-polarised): 40 s (bands at 31 k-points) and 60 s (bands at 25 k-points) on 16 vCPUs (AMD EPYC).", "PBEsol+U DFPT Γ-point phonons, permittivity and Born charges with their ground state (40 atoms, 49 k-points, further k-points of its own for the field's response, spin-polarised): 8.8 min on 16 vCPUs (AMD EPYC).", "PBEsol+U single point with Berry-phase polarisation, 5 runs (40 atoms, 5×5×5 k-mesh, spin-polarised): 56 s to 2.2 min each on 16 vCPUs, summing to 8.1 min.", "Together these used 81 vCPU-hours."]}}